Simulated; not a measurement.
{"formula": "Ag2ZnScF7", "space_group": "Imm2", "property": "effective masses", "method": {"name": "r²SCAN without spin–orbit coupling or phonons, as the bare bands' conductivity masses, averaged over each edge's carriers at 300 K", "program": "The DFT code and BoltzTraP2 26.3.1", "known_error": "We have no test on bands as narrow as its holes', whose masses depend strongly on the functional, and whose real carriers often hop as small polarons, while in our tests the electrons' masses of 12 semiconductors were 8% off HSE06's."}, "notes": ["A carrier's mass is the harmonic mean over directions.", "The distance to the next band is the least at one k-point, among the states within 0.1 eV of the edge.", "A density-of-states mass gives the effective density of states at 300 K, and can lie under the conductivity mass where a band isn't parabolic.", "Coordinates of k are in the reciprocal axes of the conventional cell.", "The remaining notes are on the crystal's structure and ground state.", "r²SCAN puts Cu's and Ag's filled d levels too high, so such a compound's gap is typically 1 to 2 eV too narrow, and can close."], "structure": {"cell": {"a": 7.445, "b": 10.61, "c": 7.785}, "sites": [["Ag", "4c", 0.2431, 0, 0], ["Ag", "4d", 0, 0.2635, 0.2146], ["Zn", "4c", 0.2477, 0, 0.4661], ["Sc", "4d", 0, 0.2485, 0.7186], ["F", "2a", 0, 0, 0.3762], ["F", "2b", 0, 0.5, 0.0489], ["F", "4d", 0, 0.1552, 0.948], ["F", "4d", 0, 0.3474, 0.4932], ["F", "8e", 0.1979, 0.133, 0.6458], ["F", "8e", 0.1999, 0.3663, 0.7857]], "relaxed_in": "r²SCAN", "starting_structure": "a calculated one from the Materials Cloud three-dimensional crystals database, as copied in the data set Massive Atomic Diversity"}, "values": {"electron_mass_mₑ": 0.59, "electron_masses_by_direction_mₑ": {"along a": 0.59, "along c": 0.59, "along b": 0.6}, "electron_density_of_states_mass_mₑ": 0.59, "effective_density_of_conduction_states_at_300_K_per_cm3": 1.1e+19, "conduction_bottom_at": "Γ", "distance_to_the_next_conduction_band_eV": 2.35, "hole_mass_mₑ": 19, "hole_masses_by_direction_mₑ": {"along c": 14, "along a": 16, "along b": 34}, "hole_density_of_states_mass_mₑ": 15, "effective_density_of_valence_states_at_300_K_per_cm3": 1.4e+21, "valence_top_at": "zone-boundary point k = (0.5, 0, 0.5)", "distance_to_the_next_valence_band_eV": 0.0}, "ground_state": {"method": "r²SCAN", "program": "dft", "energy_above_hull_meV_per_atom": 12, "magnetic_order": "none"}, "run_times": {"this_property": ["r²SCAN single point with band energies, 5 runs (22 atoms, 3×3×3 k-mesh): from 9 s (bands at 38 k-points) to 46 s (bands at 320 k-points) on 16 vCPUs (AMD EPYC), summing to 2.1 min.", "BoltzTraP2, band interpolation and Boltzmann transport (22 atoms, 5 bands, 181 irreducible k-points): 5 s on 4 vCPUs (AMD EPYC).", "Together these used 34 vCPU-minutes."]}}